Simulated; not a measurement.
{"what": "the O 1s, Hf 4f and Zr 3d XPS lines at a defect", "defect": "interstitial H", "place": "1.4 Å into the amorphous Hf₀.₅Zr₀.₅O₂ from interface 3, the second interface of SiO₂ with Hf₀.₅Zr₀.₅O₂", "stack": "Hf₀.₅Zr₀.₅O₂/SiO₂ on Si(001)", "series": ["XPS lines: interstitial H in a stack of Hf₀.₅Zr₀.₅O₂/SiO₂ on Si(001), by its depth at interface 3, the second interface of SiO₂ with Hf₀.₅Zr₀.₅O₂"], "model": "The clean cell has 289 atoms and is 10.9 × 10.9 Å in the plane. It repeats 16 Å of Si, 6 Å of amorphous SiO₂, 10 Å of amorphous Hf₀.₅Zr₀.₅O₂ and 6 Å of amorphous SiO₂, with no vacuum. The cell is a periodic stack of 16 Å of Si(001), at its own r²SCAN lattice in the plane, and 10 Å of amorphous Hf₀.₅Zr₀.₅O₂, of about 7.5 g/cm³, with 6 Å of amorphous SiO₂ between them on each side. The channel's two faces have 24 Si–O and 4 Si–H bonds, and 2 Si–Si between their own atoms. The film has just enough oxygen to close every shell. The learned potentials NEP89 and PET-MAD melted the film and cooled it over about 160 ps, with restraints that kept the faces' chosen bonds, the layers and a small dipole, and kept it from crystallising. It was chosen from several such quenches for a clean gap and a weak field in the channel, in r²SCAN, as HfO₂/SiO₂ on Si(001), whose elements were then changed. r²SCAN made and undid 12 defects in it, to let it settle, and relaxed its atoms and its period. A real interface has many local structures, and this is only one model.", "method": "XPS binding energies by ΔSCF in VASP 6.6.1, with plane waves to 420 eV and PAW potentials, in the screened hybrid HSE06, the meta-GGA r²SCAN and the GGA PBEsol, each self-consistent. A binding energy is the total energy with one core electron taken from one atom, less the ground state's, with the atoms held. The valence electrons relax about the hole. The hole is spherical and has no spin, and the other core electrons are frozen, so there are no multiplets, spin–orbit splittings, satellites or widths. The structures were relaxed beforehand in our DFT code's HSE06. The runs have the one k-point (¼, ¼, ¼). The electron leaves the cell, and the hole's periodic images are removed by this study's own solution of Komsa and Pasquarello's model, with the layers' calculated optical permittivities. That leaves a lone hole at its nearest interface, with the thick layer on each side going on for ever, and with any layer of under 8.5 Å between them as it is. No layer has free carriers. The defect has the lowest form that a search found near its site, from starts that were built by rule or proposed by learned potentials. It's named as it was built, and its bonds show what it became. Only a few of the added and near atoms have a hole. Most near ones were picked for a bond to an added atom or for the largest change of their potential in our DFT code, so they aren't typical. Each charge has the spin that a search for lower electronic states found in our DFT code, and keeps it with the hole. Of the charges that stayed at the defect, those given are up to three that HSE06 has lowest as the Fermi level crosses the gap of Si, with the one at its top, and the neutral one of a bare O vacancy. None under −4 was tried, and those over +4 only for some impurities and added protons. The defect's own images are removed by that model too, with static permittivities, and its cell is lined up with the clean stack at the far atoms. The PAW files are H, Hf_sv_GW, O, Si_GW and Zr_sv. VASP's warning from BRMIX comes once, as a charged cell's run starts from neutral atoms' densities, and is harmless there. Where mixing didn't settle, a run went on by direct minimisation, and any error from FEXCP is that first try's.", "known_errors": "Against measurements, this study's HSE06 values (r²SCAN's at metals) were off on average by 0.32 eV (28.4%) in 55 shifts of atoms at interfaces or defects (with the right sign in 50 of the 51 of 0.3 eV or more), 0.33 eV (12.1%) in 16 shifts between layers (with the right sign in 16 of the 16 of 0.3 eV or more) and 0.42 eV (42% of a typical shift of 1 eV) in 38 lines counted from another element's or from a metal's Fermi level. Our marks are 25% with nine right signs in ten for each of the first two groups, and 0.5 eV for the third. By those, the first misses. Without GeO₂'s values, whose miss led us to change Ge's PAW file, the first group was 0.29 eV (26.6%) off, and the first misses. 49 more measured values have no calculated one. A measured peak's assignment to a bonding is itself often inferred, and some were measured on another shell, as Ga's and Ge's 3d. Of the shifts in the first two groups, O's 12 were 0.50 eV (32.1%) off. As a test of the frozen core, HSE06's shifts between gas molecules were set against all-electron ΔSCF in PySCF: O 1s was, on average over 15 shifts, 0.02 eV (1%) off; Hf 4f was, on average over 3 shifts, 0.29 eV (21%) too large; Zr 3d was, in one shift, 0.09 eV (4%) too large. In r²SCAN, a cell of twice the area moved six shifts in three clean stacks by up to 0.04 eV (4% of a shift of 1 eV), and a 4 × 4 mesh of k-points by up to 0.01. A shift between two layers includes this model's interface dipole. Its error can only be judged from the band offsets, which have the functional's own error too. In our DFT code's HSE06 its barrier for holes from Si into amorphous SiO₂, as a mean over its interfaces, is 0.60 eV (13%) under the median of 4 laboratories' measurements. Over this study's defects the size checks average 0.02, 0.03 and 0.07 eV at charges 0, ±1 and ±2 (about 9, 3 and 6% of the initial-state changes), though far-reaching forms have none. At ±3 and ±4, where few have one, the correction for the defect's images averages 0.4 eV (25%). No higher charge has one, so those are the least sure. ", "notes": ["With the defect in charge −1, 5 bonds beyond the defect's own atoms have formed or broken, so the changes include a rearrangement of the stack.", "A hole and its periodic images can pull an empty level under the filled ones, and the lowest state then has electrons in that level, which sudden photoemission need not put there. Where that happened or was likely, or the run didn't settle, the value is instead that of the state which direct minimisation reaches from the ground state's orbitals, with no empty bands, of which VASP warns. That is so in HSE06, r²SCAN and PBEsol for Hf150 in the clean stack, Hf141 in the clean stack, Hf122 in the clean stack, Zr174 in the clean stack, Zr283 in the clean stack, Zr136 in the clean stack, O270 in the clean stack, Hf123 in the clean stack, O137 in charge +1, Hf123 in charge +1, Zr174 in charge +1, Hf123 in charge −1 and Zr174 in charge −1, and in r²SCAN and PBEsol for O196 in the clean stack, O142 in the clean stack and O137 in the clean stack."], "conventions": "A shift is positive where the binding energy is higher, and counts from a layer's mean line in the clean stack: O 1s from that of the amorphous SiO₂ between interfaces 1 and 2 and Hf 4f and Zr 3d from that of the amorphous Hf₀.₅Zr₀.₅O₂. A mean line is that of the layer's regular inner atoms, with their mean initial state and the mean screening of up to three of them. A shift's initial-state part is that of the core's Kohn–Sham level in the ground state, and its final-state part is the rest, which comes from how the hole is screened. Each binding energy is calculated as a difference from the same line in a gas, and put on an absolute scale by the measured O 1s at 539.9 eV in H₂O (as given in Huang, J. Chem. Theory Comput., 20, 7990, 2024). A shift uses no measured value. The valence edge of Si is its bulk's, at the layer's middle in the clean stack, in each functional's own bands, and a crystal's includes spin–orbit coupling. Its distance from this cell's last filled level is our DFT code's, with r²SCAN's for PBEsol. A measurement from the Fermi level is higher by that level's height over the edge. An IAO charge is an atom's charge in our DFT code's intrinsic atomic orbitals, in HSE06, without the hole. Atoms keep their numbers in the clean stack. A depth counts from the plane that divides two layers, which an interface's own atoms can lie on either side of. Interface 1 is the upper (001) face of Si under SiO₂. Interface 2 is the first interface of SiO₂ with Hf₀.₅Zr₀.₅O₂. Interface 3 is the second interface of SiO₂ with Hf₀.₅Zr₀.₅O₂. Interface 4 is the lower (001) face of Si under SiO₂. Added atoms follow the last. A change is an atom's binding energy with the defect, less its own in the clean stack. Places in Å count from the defect's centre, with z across the layers. A size check is what a cell of twice the area, relaxed again, would add to a line's initial-state part, going by the potential at that atom in our DFT code's HSE06. The values don't include it.", "mean_lines_of_the_clean_stack": [{"line": "O 1s", "layer": "amorphous SiO₂ between interfaces 1 and 2", "inner_atoms": 14, "of_which_a_hole_counts_in_the_mean": 3, "shift_eV": "the zero", "O 1s binding energy from the valence edge of Si, eV": {"HSE06": 531.98, "r²SCAN": 532.29, "PBEsol": 532.45}, "standard_deviation_of_their_initial_state_shifts_in_PBEsol_eV": 0.16, "slope_of_the_layer's_initial_state_shifts_along_z_in_PBEsol_eV_per_nm": -0.39, "part of the line that is screening by the other layers, in the continuum model, eV": -0.53}, {"line": "Hf 4f", "layer": "amorphous Hf₀.₅Zr₀.₅O₂", "inner_atoms": 7, "of_which_a_hole_counts_in_the_mean": 3, "shift_eV": "the zero", "Hf 4f binding energy from the valence edge of Si, less that of gaseous HfF₄ from the vacuum, eV": {"HSE06": -8.46, "r²SCAN": -8.16, "PBEsol": -8.05}, "standard_deviation_of_their_initial_state_shifts_in_PBEsol_eV": 0.22, "slope_of_the_layer's_initial_state_shifts_along_z_in_PBEsol_eV_per_nm": 0.14, "part of the line that is screening by the other layers, in the continuum model, eV": 0.01}, {"line": "Zr 3d", "layer": "amorphous Hf₀.₅Zr₀.₅O₂", "inner_atoms": 8, "of_which_a_hole_counts_in_the_mean": 3, "shift_eV": "the zero", "Zr 3d binding energy from the valence edge of Si, less that of gaseous ZrF₄ from the vacuum, eV": {"HSE06": -8.63, "r²SCAN": -8.32, "PBEsol": -8.22}, "standard_deviation_of_their_initial_state_shifts_in_PBEsol_eV": 0.2, "slope_of_the_layer's_initial_state_shifts_along_z_in_PBEsol_eV_per_nm": 0.14, "part of the line that is screening by the other layers, in the continuum model, eV": 0.01}, {"line": "O 1s", "layer": "amorphous Hf₀.₅Zr₀.₅O₂", "inner_atoms": 27, "of_which_a_hole_counts_in_the_mean": 3, "shift_eV": {"HSE06": -1.46, "r²SCAN": -1.52, "PBEsol": -1.44}, "O 1s binding energy from the valence edge of Si, eV": {"HSE06": 530.52, "r²SCAN": 530.77, "PBEsol": 531.01}, "standard_deviation_of_their_initial_state_shifts_in_PBEsol_eV": 0.22, "slope_of_the_layer's_initial_state_shifts_along_z_in_PBEsol_eV_per_nm": 0.14, "part of the line that is screening by the other layers, in the continuum model, eV": 0.01}, {"line": "O 1s", "layer": "amorphous SiO₂ between interfaces 3 and 4", "inner_atoms": 16, "of_which_a_hole_counts_in_the_mean": 3, "shift_eV": {"HSE06": 0.0, "r²SCAN": -0.01, "PBEsol": -0.03}, "O 1s binding energy from the valence edge of Si, eV": {"HSE06": 531.97, "r²SCAN": 532.28, "PBEsol": 532.43}, "standard_deviation_of_their_initial_state_shifts_in_PBEsol_eV": 0.32, "slope_of_the_layer's_initial_state_shifts_along_z_in_PBEsol_eV_per_nm": -0.11, "part of the line that is screening by the other layers, in the continuum model, eV": -0.56}], "the_same_atoms_in_the_clean_stack": [{"atom": "O137", "place": "2.6 Å into the amorphous Hf₀.₅Zr₀.₅O₂ from interface 3", "bonds_angstrom": {"Hf126": 2.003, "Hf204": 2.175, "Zr148": 2.363}, "bond_angles_degrees": [99, 102, 158], "iao_charge": -0.81, "O 1s shift, eV": {"HSE06": -1.7, "r²SCAN": -1.76, "PBEsol": -1.68}, "parts_of_PBEsol's_shift_eV": {"initial_state": -0.24, "final_state": -1.44}}, {"atom": "Hf123", "place": "4.8 Å into the amorphous Hf₀.₅Zr₀.₅O₂ from interface 2", "bonds_angstrom": {"O265": 2.055, "O261": 2.112, "O142": 2.118, "O218": 2.175, "O270": 2.212, "O247": 2.275, "O193": 2.297}, "iao_charge": 1.6, "Hf 4f shift, eV": {"HSE06": 0.27, "r²SCAN": 0.27, "PBEsol": 0.27}, "parts_of_PBEsol's_shift_eV": {"initial_state": 0.3, "final_state": -0.03}}, {"atom": "Zr174", "place": "4.8 Å into the amorphous Hf₀.₅Zr₀.₅O₂ from interface 2", "bonds_angstrom": {"O270": 2.014, "O125": 2.017, "O193": 2.029, "O172": 2.039, "O263": 2.327, "O279": 2.481}, "iao_charge": 1.64, "Zr 3d shift, eV": {"HSE06": 0.2, "r²SCAN": 0.18, "PBEsol": 0.18}, "parts_of_PBEsol's_shift_eV": {"initial_state": 0.17, "final_state": 0.01}}], "with_the_defect": [{"charge": "+1", "net_spin_moment_mu_B": 0, "Fermi levels at which our DFT code's HSE06 has it lowest of the charges that stayed at the defect, in eV over the valence edge of Si where that layer comes nearest, in a gap of 1.13 eV": [0.0], "place": "1.4 Å into the amorphous Hf₀.₅Zr₀.₅O₂ from interface 3", "new_bonds_angstrom": {"Hf126–O207": 2.4, "O137–H290": 0.98, "Hf204–O227": 2.6}, "broken_bonds_angstrom": {"Hf123–O193": 3.46}, "atoms_with_a_hole": [{"atom": "O137", "which": "bonded to the added H", "place": "2.1 Å into the amorphous Hf₀.₅Zr₀.₅O₂ from interface 3", "bonds_angstrom": {"H290": 0.976, "Hf126": 2.195, "Zr148": 2.319, "Hf204": 2.48}, "iao_charge": -0.79, "O 1s shift, eV": {"HSE06": 0.21, "r²SCAN": 0.11, "PBEsol": 0.02}, "parts_of_PBEsol's_shift_eV": {"initial_state": 0.63, "final_state": -0.61}, "change_eV": {"HSE06": 1.9, "r²SCAN": 1.87, "PBEsol": 1.7}, "parts_of_PBEsol's_change_eV": {"initial_state": 0.88, "final_state": 0.82}, "size_check_eV": 0.03}, {"atom": "Hf123", "which": "5.7 Å from the defect's centre", "place": "4.8 Å into the amorphous Hf₀.₅Zr₀.₅O₂ from interface 2", "bonds_angstrom": {"O265": 2.022, "O218": 2.051, "O142": 2.093, "O261": 2.113, "O270": 2.172, "O247": 2.232}, "iao_charge": 1.58, "Hf 4f shift, eV": {"HSE06": 0.24, "r²SCAN": 0.21, "PBEsol": 0.21}, "parts_of_PBEsol's_shift_eV": {"initial_state": 0.22, "final_state": -0.01}, "change_eV": {"HSE06": -0.03, "r²SCAN": -0.06, "PBEsol": -0.06}, "parts_of_PBEsol's_change_eV": {"initial_state": -0.09, "final_state": 0.03}, "size_check_eV": 0.01}, {"atom": "Zr174", "which": "4.2 Å from the defect's centre", "place": "4.7 Å into the amorphous Hf₀.₅Zr₀.₅O₂ from interface 2", "bonds_angstrom": {"O193": 1.942, "O125": 2.034, "O270": 2.047, "O172": 2.07, "O263": 2.246, "O279": 2.638}, "iao_charge": 1.61, "Zr 3d shift, eV": {"HSE06": -0.02, "r²SCAN": -0.04, "PBEsol": -0.04}, "parts_of_PBEsol's_shift_eV": {"initial_state": -0.05, "final_state": 0.01}, "change_eV": {"HSE06": -0.22, "r²SCAN": -0.22, "PBEsol": -0.22}, "parts_of_PBEsol's_change_eV": {"initial_state": -0.22, "final_state": 0.0}, "size_check_eV": 0.1}], "near_atoms_angstrom": {"H290": [0.0, 0.0, 0.0], "O137": [-0.66, 0.15, -0.7], "O134": [1.28, -0.54, 1.27], "O240": [1.03, -2.25, -0.66], "O219": [-1.75, -1.96, 0.21], "Si166": [1.55, -2.1, 0.87], "Hf204": [-0.71, -2.2, -1.51], "Hf126": [-2.76, -0.18, -0.16], "Zr148": [2.27, -1.62], "O159": [-0.33, 2.89, 0.45], "Si211": [2.23, 0.56, 2.05], "O210": [1.67, 2.04, 1.75], "O188": [-2.48, 1.79, -0.92], "O172": [1.08, 1.48, -2.64], "O267": [-1.92, 1.48, 2.11], "O193": [-0.36, -1.23, -3.22], "O192": [0.49, -2.94, 1.83], "Zr174": [0.7, 0.11, -4.14], "Hf123": [2.36, -3.17, -4.13]}, "PBEsol's initial-state changes of the near atoms' lines, with no hole, eV": {"O137 1s": 0.88, "O134 1s": 0.44, "O240 1s": 0.07, "O219 1s": 0.11, "Si166 2p": 0.2, "Hf204 4f": 0.11, "Hf126 4f": 0.48, "Zr148 3d": 0.05, "O159 1s": 0.01, "Si211 2p": 0.28, "O210 1s": 0.15, "O188 1s": 0.02, "O172 1s": 0.02, "O267 1s": 0.17, "O193 1s": -0.12, "O192 1s": -0.11}}, {"charge": "−1", "net_spin_moment_mu_B": 0, "place": "4.4 Å into the amorphous Hf₀.₅Zr₀.₅O₂ from interface 3", "new_bonds_angstrom": {"Hf123–H290": 2.0, "Zr174–H290": 2.28, "O193–Zr283": 2.22, "Hf204–H290": 2.07}, "broken_bonds_angstrom": {"Hf123–O193": 3.97, "O173–Zr208": 3.01, "Zr174–O279": 2.99, "Hf239–O273": 2.94}, "atoms_with_a_hole": [{"atom": "O137", "which": "3.5 Å from the defect's centre", "place": "2.3 Å into the amorphous Hf₀.₅Zr₀.₅O₂ from interface 3", "bonds_angstrom": {"Hf126": 1.974, "Zr148": 2.163, "Hf204": 2.311}, "bond_angles_degrees": [94, 107, 144], "iao_charge": -0.77, "O 1s shift, eV": {"HSE06": -2.0, "r²SCAN": -2.05, "PBEsol": -1.91}, "parts_of_PBEsol's_shift_eV": {"initial_state": -0.48, "final_state": -1.43}, "change_eV": {"HSE06": -0.31, "r²SCAN": -0.29, "PBEsol": -0.23}, "parts_of_PBEsol's_change_eV": {"initial_state": -0.24, "final_state": 0.01}, "size_check_eV": -0.12}, {"atom": "Hf123", "which": "bonded to the added H", "place": "4.8 Å into the amorphous Hf₀.₅Zr₀.₅O₂ from interface 2", "bonds_angstrom": {"H290": 2.003, "O265": 2.059, "O261": 2.08, "O218": 2.124, "O142": 2.152, "O270": 2.186, "O247": 2.281}, "iao_charge": 1.5, "Hf 4f shift, eV": {"HSE06": -0.2, "r²SCAN": -0.18, "PBEsol": -0.13}, "parts_of_PBEsol's_shift_eV": {"initial_state": -0.05, "final_state": -0.08}, "change_eV": {"HSE06": -0.47, "r²SCAN": -0.45, "PBEsol": -0.4}, "parts_of_PBEsol's_change_eV": {"initial_state": -0.35, "final_state": -0.05}, "size_check_eV": -0.15}, {"atom": "Zr174", "which": "bonded to the added H", "place": "4.8 Å into the amorphous Hf₀.₅Zr₀.₅O₂ from interface 2", "bonds_angstrom": {"O193": 2.004, "O125": 2.023, "O172": 2.041, "O270": 2.05, "H290": 2.28, "O263": 2.368}, "iao_charge": 1.59, "Zr 3d shift, eV": {"HSE06": -0.19, "r²SCAN": -0.17, "PBEsol": -0.13}, "parts_of_PBEsol's_shift_eV": {"initial_state": -0.05, "final_state": -0.08}, "change_eV": {"HSE06": -0.39, "r²SCAN": -0.36, "PBEsol": -0.31}, "parts_of_PBEsol's_change_eV": {"initial_state": -0.22, "final_state": -0.09}, "size_check_eV": -0.07}], "near_atoms_angstrom": {"H290": [0.0, 0.0, 0.0], "Hf123": [1.32, -1.08, -1.06], "Hf204": [-1.49, -0.02, 1.43], "O193": [-1.91, 1.1, -0.28], "Zr174": [-0.3, 1.97, -1.1], "O270": [1.53, 1.08, -1.29], "O240": [0.13, -0.18, 2.48], "O142": [-0.44, -2.24, -1.51], "O247": [0.99, -2.49, 0.7], "O288": [-1.94, -1.97, 0.95], "O261": [2.9, -0.72, 0.25], "O172": [0.07, 3.44, 0.28], "O125": [-0.76, 1.51, -3.01], "O137": [-1.72, 2.18, 2.08], "Zr168": [-0.62, -3.58, 0.06], "O265": [1.64, -1.18, -3.09], "O281": [3.46, 1.73, 1.05]}, "PBEsol's initial-state changes of the near atoms' lines, with no hole, eV": {"Hf123 4f": -0.35, "Hf204 4f": -0.04, "O193 1s": -0.35, "Zr174 3d": -0.22, "O270 1s": -0.15, "O240 1s": -0.43, "O142 1s": -0.01, "O247 1s": -0.05, "O288 1s": -0.13, "O261 1s": -0.09, "O172 1s": -0.11, "O125 1s": -0.06, "O137 1s": -0.24, "Zr168 3d": -0.05, "O265 1s": -0.07, "O281 1s": -0.07}}], "agreement_of_the_functionals_on_the_changes": {"margin": 0.1, "all methods": {"on_each_atom's_sign": {"agree": 5, "disagree": 0, "too_close_to_tell": 1}, "on_each_pair's_order": {"agree": 11, "disagree": 0, "too_close_to_tell": 4}}, "r²SCAN against HSE06": {"on_each_atom's_sign": {"agree": 5, "disagree": 0, "too_close_to_tell": 1}, "on_each_pair's_order": {"agree": 12, "disagree": 0, "too_close_to_tell": 3}, "mean_difference": 0.00167, "mean_absolute_difference_as_percent_of_the_mean_size": 3.9, "mean_absolute_difference_in_changes_between_atoms_as_percent_of_their_mean_size": 3.6}, "PBEsol against HSE06": {"on_each_atom's_sign": {"agree": 5, "disagree": 0, "too_close_to_tell": 1}, "on_each_pair's_order": {"agree": 11, "disagree": 0, "too_close_to_tell": 4}, "mean_difference": 0.0, "mean_absolute_difference_as_percent_of_the_mean_size": 13.9, "mean_absolute_difference_in_changes_between_atoms_as_percent_of_their_mean_size": 13.8}}, "median minutes for one hole on 32 CPUs, with each functional starting from the last one's orbitals": {"PBEsol": 3.4, "r²SCAN": 7.2, "HSE06": 208.2}, "run_times": ["single points of the ground state in VASP, in PBEsol, then r²SCAN, then HSE06, 3 runs (289 to 290 atoms): 4,370 to 6,890 s each on 32 vCPUs (AMD EPYC).", "single points with a core hole in VASP, in PBEsol, then r²SCAN, then HSE06, 12 runs (289 to 290 atoms): 3,446 to 11,027 s each on 32 vCPUs (AMD EPYC, Intel Xeon).", "single points with a core hole and no empty bands in VASP, from PBEsol's ground state, in PBEsol, then r²SCAN, then HSE06, 13 runs (289 to 290 atoms): 12,774 to 26,585 s each on 32 vCPUs (AMD EPYC, Intel Xeon).", "single points with a core hole and no empty bands in VASP, from PBEsol's ground state, in PBEsol, then r²SCAN, 3 runs (289 atoms): 1,214 to 1,298 s each on 32 vCPUs (AMD EPYC)."]}